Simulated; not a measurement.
{"material": "ScNi₂Ga on 6H-SiC(000-1)", "family": "contacts to silicon carbide", "design": {"semiconductor": "6H-SiC", "face": "(000-1)", "contact": "ScNi2Ga"}, "name": "ScNi₂Ga on 6H-SiC(000-1)", "semiconductor": "6H-SiC", "semiconductor_face": "(000-1)", "contact": "ScNi2Ga", "contact_structure": "relaxed from COD 1523490", "contact_space_group": "Fm-3m", "spin": "none, so any magnetic order is left out", "terminating_element": null, "segregated_element": null, "method": "Periodic cells of alternating semiconductor and contact, each with two interfaces and its own orientation of the contact, which takes the strain. The learned potential PET-MAD chose each cell's endings and arrangement. Our DFT code then relaxed all but the semiconductor's middle in r²SCAN (PAW, 480 eV). A barrier joins r²SCAN's Fermi level to the bulk's HSE06 band edges through the electrostatic potential in that middle, with spin–orbit coupling in the valence edge. It is the named face's, and the interface energy is the mean of that face's and the opposite one's. The interface energy is against the bulk semiconductor and the strained contact, whose strain energy is the learned potential's, at the chemical potentials given, which are in the middle of any range that is left free, and against the pure element for any added atoms. That with no reservoir has each cell at the potentials that favour it least, of those that the two crystals allow. A relaxation has settled once its forces are under 0.12 eV/Å and the next step promises under 0.03 eV, or once they are under 0.35 eV/Å and two steps have gained under 0.03 eV.", "check_against_measurements": {"summary": "This method failed its comparison with measurements on such contacts. Against 8 published barriers of cleanly laid or reacted contacts on bare 6H-SiC, it was 0.39 eV off (root mean square), and 0.18 eV too high on average. Seven more, on oxygen-covered 3C-SiC, were 0.71 eV too low. Over all 15, the difference between two contacts was 0.51 eV off, which is worse than the 0.41 eV of predicting none, and had the right sign in only 12 of 23 pairs that differ by 0.2 eV or more. Most compounds, and interface energies, are unchecked. The calculated gaps are 0.11 to 0.14 eV under the measured ones in Hara's thesis (Kyoto University). So these values are this method's, and aren't known to be a real contact's.", "properties": {}}, "notes": ["with one cell, the barrier is that of the arrangement found, and another search could give a different one", "on this polar face the barrier is rough, as the potential's slope in the semiconductor's middle is followed in a straight line to the face", "every interface is clean and at 0 K; the search lets the outer 3 to 4 Å of each crystal mix, which for a reactive metal can take up most or all of the contact, as that may be only 11 Å thick", "the search is short and can miss the lowest arrangement, and the barriers have no image lowering or band bending", "the k-mesh is shifted to leave out the zone's centre, so states at a band's very edge aren't sampled; a negative barrier means that the Fermi level lies in the band, and its size is rough", "VASP supplied the band edges' small steps from the k-mesh to the true extrema, and the spin–orbit shift", "the search could add or remove outer atoms, so the element that meets the contact needn't be the one that usually ends this face"], "electron_barrier_eV": 0.92, "hole_barrier_eV": 1.99, "hse06_band_gap_eV": 2.91, "interface_energy_J_per_m2": 1.3, "interface_energy_with_no_reservoir_J_per_m2": 2.17, "values_are": "means over the cells", "cells_without_a_result": 0, "barrier_standard_error_eV": 0.27, "barrier_standard_error_is": "from the 0.27 eV by which such a contact's cells usually scatter", "chemical_potentials_against_the_elements_eV": {"Si": -0.36, "C": -0.36, "Sc": -0.76, "Ni": -0.38, "Ga": -0.76}, "cells": [{"contact_face": "(111)", "contact_strains_percent": [-3.9, -3.9], "area_angstrom2": 57.4, "formula": "C56Ga16Ni31Sc12Si64", "electron_barrier_eV": 0.92, "hole_barrier_eV": 1.99, "interface_energy_J_per_m2": 1.3, "rough_electron_barrier_at_the_opposite_face_eV": 0.93, "k_mesh": [4, 4, 1], "largest_force_eV_per_angstrom": 0.117, "relaxation_settled": true, "thickest_mixed_layer_angstrom": 0.4, "contact_atoms": 59, "contact_atoms_over_3.6_angstrom_from_the_semiconductors": 36, "structure_from_the_learned_potential": {"lattice_angstrom": [[6.153, 5.329, 0.0], [-7.692, 2.664, 0.0], [-1.496, 0.632, 36.145]], "species": ["Sc", "Sc", "Sc", "Sc", "Ni", "Ga", "Ga", "Ga", "Ga", "Ni", "Ni", "Ni", "Si", "Ni", "Ni", "Ni", "Si", "Si", "Si", "Si", "Si", "Si", "Si", "C", "C", "C", "C", "C", "C", "C", "Si", "Si", "Si", "Si", "Si", "Si", "Si", "C", "C", "C", "C", "C", "C", "C", "Si", "Si", "Si", "Si", "Si", "Si", "Si", "C", "C", "C", "C", "C", "C", "C", "Si", "Si", "Si", "Si", "Si", "Si", "Si", "C", "C", "C", "C", "C", "C", "C", "Si", "Si", "Si", "Si", "Si", "Si", "Si", "C", "C", "C", "C", "C", "C", "C", "Si", "Si", "Si", "Si", "Si", "Si", "Si", "C", "C", "C", "C", "C", "C", "C", "Si", "Si", "Si", "Si", "Si", "Si", "Si", "C", "C", "C", "C", "C", "C", "C", "Si", "Si", "Si", "Si", "Si", "Si", "Si", "C", "C", "C", "C", "C", "C", "C", "Si", "Si", "Si", "Si", "Si", "Si", "Si", "Ni", "Ni", "Ni", "Ni", "Ni", "Ni", "Ni", "Ga", "Ga", "Ga", "Ga", "Ni", "Sc", "Sc", "Sc", "Sc", "Ni", "Ni", "Ni", "Ni", "Ga", "Ga", "Ga", "Ga", "Ni", "Ni", "Ni", "Ni", "Sc", "Sc", "Sc", "Sc", "Ni", "Ni", "Ni", "Ni", "Ga", "Ga", "Ga", "Ga", "Ni", "Ni", "Ni", "Ni"], "cartesian_positions_angstrom": [[-1.54, 4.449, -14.963], [-4.763, 1.921, -14.769], [-0.568, 0.525, -14.748], [2.281, 2.914, -14.763], [3.08, 5.339, -14.098], [-3.07, 6.304, -13.284], [0.838, 4.853, -13.288], [-2.374, 2.194, -13.282], [-6.145, 3.558, -12.835], [-3.847, 4.038, -12.715], [-0.02, 2.652, -12.714], [-0.74, 6.656, -12.719], [-1.536, 4.451, -12.413], [-1.077, 0.457, -12.083], [1.689, 6.849, -12.093], [2.474, 3.386, -12.089], [0.037, 1.828, -10.466], [-0.06, 7.116, -10.47], [-4.592, 4.387, -10.468], [1.49, 4.434, -10.388], [4.644, 4.406, -10.388], [-3.061, 1.822, -10.388], [-1.538, 4.444, -10.185], [-1.528, 0.904, -9.84], [3.08, 3.538, -9.839], [1.52, 6.222, -9.839], [-6.154, 3.556, -9.798], [-1.54, 6.229, -9.686], [0.006, 3.552, -9.684], [-3.084, 3.55, -9.687], [-6.153, 3.555, -7.9], [3.072, 3.546, -7.901], [1.532, 6.228, -7.901], [-1.529, 0.89, -7.901], [-1.536, 6.232, -7.823], [0.01, 3.546, -7.821], [-3.089, 3.549, -7.824], [3.076, 5.33, -7.295], [0.0, 0.02, -7.25], [-4.63, 2.658, -7.249], [1.554, 2.657, -7.249], [-3.084, 5.336, -7.242], [-1.54, 2.655, -7.241], [0.01, 5.334, -7.241], [-4.621, 2.66, -5.35], [-3.081, 5.334, -5.345], [-1.539, 2.659, -5.344], [0.007, 5.332, -5.344], [-0.0, 0.01, -5.35], [1.548, 2.662, -5.35], [3.078, 5.33, -5.367], [-6.153, 3.553, -4.719], [3.076, 3.559, -4.722], [-3.08, 3.553, -4.724], [-1.537, 6.221, -4.724], [-1.542, 0.886, -4.722], [0.003, 3.551, -4.724], [1.544, 6.215, -4.722], [-6.153, 3.553, -2.831], [3.077, 3.553, -2.831], [-3.077, 3.553, -2.831], [-1.538, 6.217, -2.831], [-1.538, 0.888, -2.831], [0.0, 3.553, -2.831], [1.538, 6.217, -2.831], [0.0, 1.776, -2.204], [1.538, 4.441, -2.204], [-4.615, 4.441, -2.204], [4.615, 4.441, -2.204], [-3.077, 1.776, -2.204], [-1.538, 4.441, -2.204], [0.0, 7.105, -2.204], [0.0, 1.776, -0.317], [1.538, 4.441, -0.317], [-4.615, 4.441, -0.317], [4.615, 4.441, -0.317], [-3.077, 1.776, -0.317], [-1.538, 4.441, -0.317], [0.0, 7.105, -0.317], [-4.615, 2.664, 0.307], [-3.077, 5.329, 0.307], [-1.538, 2.664, 0.307], [0.0, 5.329, 0.307], [0.0, 0.0, 0.307], [1.538, 2.664, 0.307], [3.077, 5.329, 0.307], [-4.615, 2.664, 2.2], [-3.077, 5.329, 2.2], [-1.538, 2.664, 2.2], [0.0, 5.329, 2.2], [0.0, 0.0, 2.2], [1.538, 2.664, 2.2], [3.077, 5.329, 2.2], [0.0, 1.776, 2.831], [1.538, 4.441, 2.831], [-4.615, 4.441, 2.831], [4.615, 4.441, 2.831], [-3.077, 1.776, 2.831], [-1.538, 4.441, 2.831], [0.0, 7.105, 2.831], [0.003, 1.779, 4.716], [1.537, 4.447, 4.713], [-4.612, 4.435, 4.708], [4.617, 4.441, 4.707], [-3.085, 1.77, 4.719], [-1.541, 4.44, 4.714], [0.002, 7.096, 4.723], [-6.143, 3.542, 5.343], [3.075, 3.553, 5.32], [-3.076, 3.542, 5.35], [-1.541, 6.215, 5.356], [-1.542, 0.89, 5.332], [0.001, 3.566, 5.344], [1.535, 6.21, 5.395], [3.07, 3.547, 7.186], [-1.54, 0.898, 7.206], [-6.142, 3.534, 7.222], [0.001, 3.58, 7.226], [-3.062, 3.534, 7.236], [-1.556, 6.223, 7.246], [1.534, 6.199, 7.312], [1.542, 2.661, 7.794], [-3.108, 5.312, 7.806], [-0.017, 0.013, 7.826], [-1.506, 2.672, 7.85], [3.102, 5.297, 7.872], [-4.585, 2.653, 7.917], [-0.043, 5.349, 7.949], [1.344, 2.443, 9.632], [-3.316, 5.318, 9.642], [-0.105, 0.35, 9.682], [-1.133, 2.643, 9.721], [3.306, 5.143, 9.763], [-4.495, 2.648, 9.83], [-0.227, 5.451, 9.897], [-2.039, 4.152, 11.018], [-2.534, 6.814, 11.025], [1.698, 6.011, 11.044], [-4.831, 4.531, 11.082], [-6.278, 2.309, 11.159], [-2.026, 1.289, 11.234], [0.6, 3.768, 11.247], [0.218, 1.513, 12.187], [2.942, 4.178, 12.27], [-3.741, 2.75, 12.379], [-0.693, 5.63, 12.452], [-3.102, 5.14, 13.1], [-1.345, 3.199, 13.757], [5.413, 4.824, 13.808], [-5.442, 4.583, 13.904], [1.597, 5.953, 13.906], [-3.764, 2.894, 14.932], [0.055, 1.528, 15.085], [-0.785, 5.526, 14.934], [3.151, 4.154, 14.92], [-6.092, 2.403, 15.782], [-2.271, 1.082, 15.763], [-3.04, 5.08, 15.729], [0.827, 3.758, 15.779], [-2.259, 7.287, 16.426], [1.587, 5.965, 16.418], [-5.319, 4.634, 16.534], [-1.497, 3.319, 16.376], [3.123, 4.227, 17.586], [-0.708, 5.519, 17.573], [0.02, 1.531, 17.567], [-3.778, 2.829, 17.584], [-6.098, 2.409, 18.705], [-2.27, 1.083, 18.782], [-3.034, 5.081, 18.639], [0.826, 3.756, 18.724], [-2.261, 7.275, 19.379], [1.579, 5.968, 19.467], [-5.314, 4.637, 19.363], [-1.502, 3.328, 19.389], [3.088, 4.252, 20.223], [-0.655, 5.53, 20.214], [0.049, 1.528, 19.996], [-3.827, 2.798, 20.222]]}, "structure_relaxed_in_r2scan": {"lattice_angstrom": [[6.153, 5.329, 0.0], [-7.692, 2.664, 0.0], [-1.483, 0.636, 36.168]], "species": ["Sc", "Sc", "Sc", "Sc", "Ni", "Ga", "Ga", "Ga", "Ga", "Ni", "Ni", "Ni", "Si", "Ni", "Ni", "Ni", "Si", "Si", "Si", "Si", "Si", "Si", "Si", "C", "C", "C", "C", "C", "C", "C", "Si", "Si", "Si", "Si", "Si", "Si", "Si", "C", "C", "C", "C", "C", "C", "C", "Si", "Si", "Si", "Si", "Si", "Si", "Si", "C", "C", "C", "C", "C", "C", "C", "Si", "Si", "Si", "Si", "Si", "Si", "Si", "C", "C", "C", "C", "C", "C", "C", "Si", "Si", "Si", "Si", "Si", "Si", "Si", "C", "C", "C", "C", "C", "C", "C", "Si", "Si", "Si", "Si", "Si", "Si", "Si", "C", "C", "C", "C", "C", "C", "C", "Si", "Si", "Si", "Si", "Si", "Si", "Si", "C", "C", "C", "C", "C", "C", "C", "Si", "Si", "Si", "Si", "Si", "Si", "Si", "C", "C", "C", "C", "C", "C", "C", "Si", "Si", "Si", "Si", "Si", "Si", "Si", "Ni", "Ni", "Ni", "Ni", "Ni", "Ni", "Ni", "Ga", "Ga", "Ga", "Ga", "Ni", "Sc", "Sc", "Sc", "Sc", "Ni", "Ni", "Ni", "Ni", "Ga", "Ga", "Ga", "Ga", "Ni", "Ni", "Ni", "Ni", "Sc", "Sc", "Sc", "Sc", "Ni", "Ni", "Ni", "Ni", "Ga", "Ga", "Ga", "Ga", "Ni", "Ni", "Ni", "Ni"], "cartesian_positions_angstrom": [[-1.564, 4.452, -15.001], [-4.771, 1.928, -14.775], [-0.553, 0.528, -14.704], [2.273, 2.902, -14.752], [3.081, 5.341, -14.116], [-3.081, 6.298, -13.274], [0.842, 4.863, -13.284], [-2.37, 2.193, -13.277], [-6.134, 3.559, -12.809], [-3.846, 4.044, -12.662], [-0.015, 2.643, -12.667], [-0.728, 6.66, -12.668], [-1.525, 4.449, -12.465], [-1.068, 0.446, -12.092], [1.691, 6.882, -12.123], [2.443, 3.364, -12.108], [0.041, 1.822, -10.472], [-0.057, 7.122, -10.475], [-4.596, 4.385, -10.471], [1.494, 4.427, -10.396], [4.647, 4.41, -10.392], [-3.066, 1.823, -10.402], [-1.538, 4.442, -10.232], [-1.53, 0.905, -9.825], [3.085, 3.538, -9.824], [1.522, 6.218, -9.83], [-6.153, 3.554, -9.772], [-1.541, 6.221, -9.692], [0.005, 3.555, -9.69], [-3.076, 3.549, -9.69], [-6.153, 3.554, -7.891], [3.072, 3.545, -7.904], [1.534, 6.227, -7.906], [-1.528, 0.889, -7.905], [-1.536, 6.228, -7.836], [0.008, 3.546, -7.834], [-3.085, 3.551, -7.834], [3.077, 5.33, -7.286], [-0.0, 0.013, -7.241], [-4.624, 2.658, -7.241], [1.549, 2.66, -7.239], [-3.084, 5.336, -7.235], [-1.539, 2.655, -7.234], [0.01, 5.334, -7.236], [-4.62, 2.66, -5.352], [-3.081, 5.333, -5.348], [-1.539, 2.658, -5.348], [0.006, 5.332, -5.349], [-0.002, 0.008, -5.352], [1.546, 2.662, -5.351], [3.077, 5.329, -5.371], [-6.153, 3.553, -4.714], [3.076, 3.558, -4.718], [-3.079, 3.553, -4.719], [-1.537, 6.22, -4.719], [-1.542, 0.885, -4.718], [0.001, 3.551, -4.719], [1.543, 6.215, -4.718], [-6.153, 3.553, -2.831], [3.077, 3.553, -2.831], [-3.077, 3.553, -2.831], [-1.538, 6.217, -2.831], [-1.538, 0.888, -2.831], [0.0, 3.553, -2.831], [1.538, 6.217, -2.831], [0.0, 1.776, -2.204], [1.538, 4.441, -2.204], [-4.615, 4.441, -2.204], [4.615, 4.441, -2.204], [-3.077, 1.776, -2.204], [-1.538, 4.441, -2.204], [0.0, 7.105, -2.204], [0.0, 1.776, -0.317], [1.538, 4.441, -0.317], [-4.615, 4.441, -0.317], [4.615, 4.441, -0.317], [-3.077, 1.776, -0.317], [-1.538, 4.441, -0.317], [0.0, 7.105, -0.317], [-4.615, 2.664, 0.307], [-3.077, 5.329, 0.307], [-1.538, 2.664, 0.307], [0.0, 5.329, 0.307], [0.0, 0.0, 0.307], [1.538, 2.664, 0.307], [3.077, 5.329, 0.307], [-4.615, 2.664, 2.2], [-3.077, 5.329, 2.2], [-1.538, 2.664, 2.2], [0.0, 5.329, 2.2], [0.0, 0.0, 2.2], [1.538, 2.664, 2.2], [3.077, 5.329, 2.2], [0.0, 1.776, 2.831], [1.538, 4.441, 2.831], [-4.615, 4.441, 2.831], [4.615, 4.441, 2.831], [-3.077, 1.776, 2.831], [-1.538, 4.441, 2.831], [0.0, 7.105, 2.831], [0.002, 1.783, 4.722], [1.536, 4.45, 4.717], [-4.612, 4.438, 4.716], [4.616, 4.444, 4.714], [-3.086, 1.774, 4.725], [-1.544, 4.445, 4.721], [-0.001, 7.095, 4.729], [-6.146, 3.542, 5.338], [3.073, 3.558, 5.315], [-3.077, 3.545, 5.351], [-1.545, 6.218, 5.359], [-1.544, 0.895, 5.328], [-0.001, 3.572, 5.335], [1.534, 6.212, 5.39], [3.069, 3.554, 7.185], [-1.538, 0.904, 7.207], [-6.148, 3.544, 7.221], [-0.006, 3.586, 7.221], [-3.063, 3.543, 7.248], [-1.564, 6.229, 7.264], [1.53, 6.206, 7.32], [1.536, 2.671, 7.775], [-3.121, 5.319, 7.814], [-0.022, 0.025, 7.828], [-1.503, 2.677, 7.845], [3.105, 5.305, 7.87], [-4.591, 2.663, 7.916], [-0.047, 5.354, 7.951], [1.349, 2.466, 9.614], [-3.361, 5.294, 9.656], [-0.116, 0.358, 9.697], [-1.118, 2.657, 9.721], [3.314, 5.174, 9.76], [-4.553, 2.634, 9.824], [-0.21, 5.445, 9.901], [-2.021, 4.178, 10.998], [-2.557, 6.793, 11.008], [1.717, 6.02, 11.044], [-4.888, 4.492, 11.091], [-6.306, 2.258, 11.157], [-1.971, 1.285, 11.238], [0.623, 3.774, 11.249], [0.264, 1.513, 12.178], [2.958, 4.136, 12.243], [-3.744, 2.761, 12.354], [-0.701, 5.602, 12.452], [-3.093, 5.12, 13.099], [-1.34, 3.164, 13.73], [5.414, 4.821, 13.795], [-5.424, 4.576, 13.926], [1.619, 5.94, 13.851], [-3.744, 2.897, 14.919], [0.056, 1.517, 15.077], [-0.794, 5.518, 14.9], [3.165, 4.137, 14.926], [-6.088, 2.407, 15.785], [-2.255, 1.074, 15.739], [-3.036, 5.072, 15.769], [0.835, 3.741, 15.776], [-2.241, 7.279, 16.408], [1.597, 5.961, 16.278], [-5.311, 4.627, 16.582], [-1.482, 3.311, 16.318], [3.105, 4.278, 17.597], [-0.667, 5.51, 17.556], [-0.009, 1.536, 17.578], [-3.761, 2.771, 17.589], [-6.104, 2.429, 18.741], [-2.248, 1.087, 18.946], [-3.032, 5.083, 18.613], [0.83, 3.741, 18.801], [-2.253, 7.261, 19.358], [1.572, 5.973, 19.476], [-5.295, 4.64, 19.333], [-1.503, 3.346, 19.379], [3.08, 4.269, 20.259], [-0.652, 5.531, 20.225], [0.061, 1.535, 20.015], [-3.829, 2.785, 20.249]]}}], "notes_on_the_results": {"notes": ["the search could add or remove atoms at the chemical potentials given, as if from a reservoir, and the interface energy includes what that gained; had the two crystals been their only source, with pure elements left over, the same cells would give 2.17 J/m², or less if those elements reacted in turn"]}, "run_times": ["structure search with the learned potential PET-MAD (179 atoms): 1,045 s on 16 vCPUs (AMD EPYC).", "r²SCAN relaxation in our DFT code (179 atoms): 435 s on 16 vCPUs (Intel Xeon).", "r²SCAN single point in our DFT code (179 atoms): 2,381 s on 16 vCPUs (Intel Xeon)."]}